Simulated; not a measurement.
{"formula": "Ba2SrSeO6", "space_group": "Fm-3m", "property": "lattice thermal conductivity", "of": {"temperature_K": 300}, "method": {"name": "the phonons' Boltzmann equation with three-phonon, four-phonon and isotope scattering, and wave-like tunnelling between branches, on forces from r²SCAN", "program": "The DFT code, phono3py 4.13 and FourPhonon 1.3, with our own scripts for the force constants", "known_error": "In our test of r²SCAN near 300 K on 44 crystals that are bonded in three dimensions, it lay typically 13% above single crystals' measured values and 50% above polycrystals', and one in ten was off by a factor of 2."}, "notes": ["The crystal is taken as perfectly ordered, and any mixing of its elements on one kind of site, as in a solid solution, would usually lower the conductivity, and greatly if their masses differ widely.", "The conductivity is a mean over directions, for the perfect lattice as it is at 0 K, whether or not that survives to this temperature.", "The force constants were fitted to the forces in 52 randomly displaced supercells, with Born charges found by perturbation theory with r²SCAN.", "The strongest bonds set the cubic forces' share, which says little of a loosely held atom.", "The carriers' medians are weighted by the heat that each mode carries, and that of the free path needn't be the product of the other two. These medians follow whichever modes still carry the heat, so more scattering can raise them.", "Branches are counted from the lowest at each wavevector.", "The phonons' mesh has 729 wavevectors, and a listed mode's share of the heat is that of all its equivalent wavevectors together. The modes nearest Γ also stand for the longer waves that the mesh misses, so their shares, and those of the lowest frequencies, depend on the mesh. The four-phonon rates are sampled at random, so the lifetime and share of a mode that is scattered mostly that way can be far off.", "Tunnelling between branches is in the conductivity, and is left out of the shares of the heat and of the medians.", "Wavevectors q are in the reciprocal axes of the conventional cell.", "The remaining notes are on the crystal's structure and ground state.", "The gap in r²SCAN is typically 20 to 30% too narrow, by our tests."], "values": {"conductivity_W_per_m_K": 3.4, "isotopically_pure_conductivity_W_per_m_K": 3.5, "conductivity_in_100_nm_grains_W_per_m_K": 2.9, "frequency_below_which_heat_is_carried_in_100_nm_grains_cm-1": {"50%": 99, "90%": 305}, "percent_of_heat_by_the_lowest_three_branches_in_100_nm_grains": 40, "lattice_thermal_diffusivity_mm2_per_s": 1.5, "isochoric_heat_capacity_MJ_per_m3_K": 2.25, "heat_carriers": {"median_free_path_nm": 5.8, "median_speed_km_per_s": 2.4, "median_lifetime_ps": 3.7, "percent_of_heat_capacity_that_carries_half_the_heat": 5.0}, "frequency_below_which_heat_is_carried_cm-1": {"50%": 87, "90%": 228}, "percent_of_heat_by_frequency_cm-1": {"0 to 50": 24, "50 to 100": 33, "100 to 150": 21, "150 to 200": 9, "200 to 250": 4, "250 to 300": 0, "300 to 350": 2, "350 to 400": 0, "400 to 450": 0, "450 to 500": 5, "over 500": 2}, "percent_of_heat_by_branch": {"1": 14, "2": 17, "3": 17, "4": 4, "5": 4, "6": 5, "7 to 30": 40}, "modes_that_carry_the_most_heat": [{"branch": 3, "at": "q = (2/9, 0, 0)", "equivalent_wavevectors": 6, "frequency_cm-1": 52, "speed_km_per_s": 5.4, "lifetime_ps": 18, "percent_of_heat": 6.7}, {"branch": 3, "at": "q = (1/9, 1/9, 1/9)", "equivalent_wavevectors": 8, "frequency_cm-1": 40, "speed_km_per_s": 5.1, "lifetime_ps": 13, "percent_of_heat": 6.1}, {"branch": 1, "at": "q = (1/9, 1/9, 1/9)", "equivalent_wavevectors": 8, "frequency_cm-1": 26, "speed_km_per_s": 3.2, "lifetime_ps": 19, "percent_of_heat": 3.4}, {"branch": 2, "at": "q = (1/9, 1/9, 1/9)", "equivalent_wavevectors": 8, "frequency_cm-1": 26, "speed_km_per_s": 3.2, "lifetime_ps": 19, "percent_of_heat": 3.4}, {"branch": 2, "at": "q = (2/9, 2/9, 0)", "equivalent_wavevectors": 12, "frequency_cm-1": 43, "speed_km_per_s": 2.9, "lifetime_ps": 16, "percent_of_heat": 2.8}, {"branch": 2, "at": "q = (1/3, 1/9, 1/9)", "equivalent_wavevectors": 24, "frequency_cm-1": 43, "speed_km_per_s": 2.8, "lifetime_ps": 7.7, "percent_of_heat": 2.3}, {"branch": 3, "at": "q = (2/9, 2/9, 0)", "equivalent_wavevectors": 12, "frequency_cm-1": 65, "speed_km_per_s": 4.5, "lifetime_ps": 5.2, "percent_of_heat": 2.1}, {"branch": 4, "at": "q = (1/3, 1/9, 1/9)", "equivalent_wavevectors": 24, "frequency_cm-1": 77, "speed_km_per_s": 4.1, "lifetime_ps": 3.1, "percent_of_heat": 1.9}], "heat_capacity_weighted_anharmonic_linewidth_percent_of_frequency": 2.2, "that_linewidth_without_four_phonon_scattering_percent": 1.2, "cubic_forces_at_classical_thermal_displacements_percent_of_harmonic": 12, "four_phonon_percent_of_heat_carrying_phonons_scattering": 25, "tunnelling_percent_of_conductivity": 7}, "structure": {"cell": {"a": 8.379}, "sites": [["Ba", "8c", 0.25, 0.25, 0.25], ["Sr", "4a", 0, 0, 0], ["Se", "4b", 0.5, 0.5, 0.5], ["O", "24e", 0.2838, 0, 0]], "relaxed_in": "r²SCAN", "starting_structure": "a calculated one from the Materials Project"}, "ground_state": {"method": "r²SCAN", "program": "dft", "energy_above_hull_meV_per_atom": 0, "magnetic_order": "none"}, "notes_on_the_results": {"notes": ["The conductivity would be 65% higher without four-phonon scattering, and 3% lower in the relaxation-time approximation. The rise without four-phonon scattering is more than those collisions' share suggests, partly since it rests on modes with little other scattering, which are sampled coarsely.", "Our own correction for the longest sound waves, which phono3py's mesh samples poorly, gives 10% of the conductivity.", "The grains' walls are taken to scatter every phonon. The conductivity in grains includes 0.23 W/(m K) of tunnelling, which was calculated again with the walls' scattering added to the modes' widths.", "Tunnelling isn't calculated again for the mean values without four-phonon scattering and with one isotope of each element, but is held at 0.23 W/(m K).", "By the fitted force constants, the lowest optical mode at Γ is 61 cm⁻¹, with 100% of its kinetic energy on O; and the lowest mode of the waves that double the cell, at X, is 75 cm⁻¹, moving the atoms mostly along the wavevector, with 100% of its kinetic energy on Ba. A mode can be low because its atoms are heavy, so these shares needn't show which atom is held most loosely.", "A separate calculation of its harmonic spectrum, by frozen waves, found no imaginary mode at its own wavevectors."]}, "run_times": {"this_property": ["Drawing of randomly displaced supercells: 1 s on 4 vCPUs (AMD EPYC).", "r²SCAN single point, 46 runs: from 8 s (30 atoms, 4 k-points) to 21 s (40 atoms, 2×2×2 k-mesh) on 4 vCPUs (AMD EPYC), summing to 12 min.", "r²SCAN single point, 10 runs (50 atoms): from 7 s (2×2×2 k-mesh) to 12 s (12 k-points) on 16 vCPUs (AMD EPYC), summing to 87 s.", "r²SCAN DFPT permittivity and Born charges with their ground state (10 atoms, 4×4×4 k-mesh, further k-points of its own for the field's response): 16 s on 4 vCPUs (Intel Xeon Platinum 8375C).", "phono3py and FourPhonon, phonon Boltzmann transport with three-phonon scattering and randomly sampled four-phonon processes, after a fit of force constants to given forces (10 atoms, 729 three-phonon q-points): 43 s on 16 vCPUs (AMD EPYC).", "Together these used 83 vCPU-minutes."]}}